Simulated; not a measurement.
{"formula": "Th3Sb4", "space_group": "I-43d", "property": "phonon spectrum", "method": {"name": "harmonic phonons by finite displacements in r²SCAN+rVV10", "program": "The DFT code for the forces and phonopy 4.13 for the interpolation, with our own scripts for the force constants and sums", "known_error": "In our tests of r²SCAN on insulators without moments, the highest optical frequency at Γ, without any longitudinal shift, was typically 1.3% from the measured one (91 crystals) and the entropy at 298 K 1.2% (62), with nine in ten within about 6 and 4%, but one soft polar mode was 30% too low."}, "notes": ["The force constants are from frozen waves at 3 distinct wavevectors, on a superlattice that is at least 16 Å across.", "The band gap in r²SCAN+rVV10 is too small for Born charges, so the LO–TO splitting is left out near Γ, and the top of each band of modes may be too low. So may the highest frequency, and any gap between the bands may be too wide or not be real.", "The sums over the modes are given whether or not the crystal survives to each temperature, and leave out anharmonicity and thermal expansion.", "An instability between the calculated wavevectors could be missed, as could a weak one to a uniform strain.", "The Debye temperature is that of a Debye spectrum with the same mean frequency, and can lie far from the usual one, which rests on the sound waves.", "The dispersion's lines are in the reciprocal axes of the conventional cell, and run from Γ up to the wave that doubles the primitive cell. A point with * is interpolated, which is least sure for the lowest branches, and can make a real mode imaginary. Without the LO–TO splitting, its longitudinal modes may be too low at ζ = 0, and any interpolated point is less sure.", "The vibrations are calculated without spin–orbit coupling, which can shift them with such heavy atoms.", "The remaining notes are on the crystal's structure and ground state.", "The ground state's two gaps alone don't show whether spin–orbit coupling has inverted the bands.", "With spin–orbit coupling a gap in r²SCAN+rVV10 is usually too narrow, unless the bands are inverted, so it needn't be nearer the real one than the gap without."], "caution": "Some of these results are doubtful; see the notes after them.", "values": {"has_imaginary_modes": false, "highest_frequency_cm-1": 150, "optical_frequencies_at_gamma_cm-1": [71, 71, 71, 73, 73, 74, 74, 74, 74, 74, 74, 80, 96, 96, 96, 113, 113, 113, 115, 116, 116, 116, 129, 129, 129, 133, 133, 136, 136, 136, 137, 137, 137, 141, 141, 147, 147, 147, 149], "frequencies_at_zone_boundary_cm-1": {"N": [48, 48, 50, 50, 61, 61, 66, 66, 70, 70, 77, 77, 80, 80, 86, 86, 102, 102, 112, 112, 115, 115, 118, 118, 123, 123, 126, 126, 129, 129, 137, 137, 138, 138, 141, 141, 144, 144, 147, 147, 150, 150], "H": [60, 60, 60, 60, 60, 60, 60, 60, 60, 60, 65, 65, 93, 93, 93, 93, 93, 93, 118, 118, 118, 118, 121, 121, 121, 121, 121, 121, 133, 133, 133, 133, 133, 133, 143, 143, 146, 146, 146, 146, 146, 146]}, "dispersion_cm-1": {"(ζ, 0, 0)": {"ζ = 0": [0, 0, 0, 71, 71, 71, 73, 73, 74, 74, 74, 74, 74, 74, 80, 96, 96, 96, 113, 113, 113, 115, 116, 116, 116, 129, 129, 129, 133, 133, 136, 136, 136, 137, 137, 137, 141, 141, 147, 147, 147, 149], "ζ = 1/2*": [37, 37, 61, 61, 63, 63, 66, 67, 68, 68, 68, 75, 75, 79, 95, 96, 99, 99, 112, 112, 113, 118, 119, 119, 121, 123, 126, 126, 128, 134, 134, 135, 138, 140, 140, 140, 144, 145, 147, 147, 147, 147], "ζ = 1": [60, 60, 60, 60, 60, 60, 60, 60, 60, 60, 65, 65, 93, 93, 93, 93, 93, 93, 118, 118, 118, 118, 121, 121, 121, 121, 121, 121, 133, 133, 133, 133, 133, 133, 143, 143, 146, 146, 146, 146, 146, 146]}, "(ζ, ζ, 0)": {"ζ = 0": [0, 0, 0, 71, 71, 71, 73, 73, 74, 74, 74, 74, 74, 74, 80, 96, 96, 96, 113, 113, 113, 115, 116, 116, 116, 129, 129, 129, 133, 133, 136, 136, 136, 137, 137, 137, 141, 141, 147, 147, 147, 149], "ζ = 1/4*": [27, 27, 48, 61, 61, 63, 64, 68, 72, 72, 74, 76, 79, 80, 90, 93, 99, 100, 113, 114, 115, 116, 117, 118, 118, 125, 125, 130, 130, 132, 133, 136, 137, 138, 141, 141, 143, 144, 145, 147, 148, 148], "ζ = 1/2": [48, 48, 50, 50, 61, 61, 66, 66, 70, 70, 77, 77, 80, 80, 86, 86, 102, 102, 112, 112, 115, 115, 118, 118, 123, 123, 126, 126, 129, 129, 137, 137, 138, 138, 141, 141, 144, 144, 147, 147, 150, 150]}, "(ζ, ζ, ζ)": {"ζ = 0": [0, 0, 0, 71, 71, 71, 73, 73, 74, 74, 74, 74, 74, 74, 80, 96, 96, 96, 113, 113, 113, 115, 116, 116, 116, 129, 129, 129, 133, 133, 136, 136, 136, 137, 137, 137, 141, 141, 147, 147, 147, 149], "ζ = 1/2*": [49, 49, 55, 55, 63, 63, 63, 63, 69, 69, 72, 72, 72, 72, 98, 98, 98, 98, 116, 116, 116, 116, 117, 117, 122, 122, 128, 128, 128, 128, 138, 138, 138, 138, 141, 141, 143, 143, 150, 150, 150, 150], "ζ = 1": [60, 60, 60, 60, 60, 60, 60, 60, 60, 60, 65, 65, 93, 93, 93, 93, 93, 93, 118, 118, 118, 118, 121, 121, 121, 121, 121, 121, 133, 133, 133, 133, 133, 133, 143, 143, 146, 146, 146, 146, 146, 146]}}, "density_of_states": {"bin_width_cm-1": 10, "percent_of_modes": [0, 0, 1, 1, 3, 5, 12, 11, 3, 6, 2, 14, 12, 12, 19, 0]}, "mean_frequency_cm-1": 106, "mean_frequency_by_element_cm-1": {"Th": 89, "Sb": 118}, "debye_temperature_of_the_mean_frequency_K": 202, "widest_gap_cm-1": 10, "branch_groups": [{"branches": 18, "range_cm-1": [0, 102], "kinetic_energy_percent": {"Th": 72, "Sb": 28}}, {"branches": 24, "range_cm-1": [112, 150], "kinetic_energy_percent": {"Sb": 79, "Th": 21}}], "zero_point_energy_meV_per_atom": 19.6, "vibrational_free_energy_meV_per_atom": {"50 K": 19, "100 K": 12, "200 K": -16, "298 K": -56, "600 K": -222, "1000 K": -503}, "vibrational_entropy_J_per_K_mol_atoms": {"50 K": 6.8, "100 K": 18.5, "200 K": 34.0, "298 K": 43.6, "600 K": 60.9, "1000 K": 73.5}, "isochoric_heat_capacity_J_per_K_mol_atoms": {"50 K": 12.5, "100 K": 20.4, "200 K": 23.7, "298 K": 24.4, "600 K": 24.8, "1000 K": 24.9}, "isochoric_specific_heat_at_298_K_J_per_g_K": 0.144, "mean_on_site_force_constant_N_per_m": {"Th": 121, "Sb": 106}, "rms_displacement_along_one_axis_at_298_K_Å": {"Th": 0.079, "Sb": 0.081}, "rms_displacement_along_one_axis_at_0_K_Å": {"Th": 0.031, "Sb": 0.036}}, "structure": {"cell": {"a": 9.423}, "sites": [["Th", "12a", 0.375, 0, 0.25], ["Sb", "16c", 0.0794, 0.0794, 0.0794]], "relaxed_in": "r²SCAN+rVV10", "starting_structure": "a measured one from the Crystallography Open Database"}, "ground_state": {"method": "r²SCAN+rVV10", "program": "dft", "energy_above_hull_meV_per_atom": 0, "magnetic_order": "none"}, "notes_on_the_results": {"notes": ["With so small a gap the electrons are smeared by 0.15 eV, as a metal's are, which can put some of them across it.", "The zone's boundary is listed only where a wave doubles the cell. The softest mode there has 63% of its kinetic energy on Th and 37% on Sb, and moves the atoms mostly across the wavevector. Th moves furthest.", "The remaining notes are on the crystal's structure and ground state.", "In r²SCAN+rVV10, a gap as narrow as this crystal's is often half the real one, or less."]}, "run_times": {"this_property": ["r²SCAN+rVV10 single point (14 atoms, 128 k-points): 33 s on 4 vCPUs (AMD EPYC).", "r²SCAN+rVV10 single point, 17 runs: from 32 s (14 atoms, 128 k-points) to 83 s (28 atoms, 64 k-points) on 16 vCPUs (AMD EPYC), summing to 18 min.", "phonopy, phonon spectrum and thermal properties from given force constants (14 atoms): 2 s on 4 vCPUs (AMD EPYC).", "phonopy, phonon density of states from given force constants (14 atoms): 1 s on 4 vCPUs (AMD EPYC).", "phonopy, phonon dispersion from given force constants (14 atoms): 2 s on 4 vCPUs (AMD EPYC).", "Together these used 4.9 vCPU-hours."]}}